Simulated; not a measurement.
{"formula": "ScTaS4", "space_group": "C2/m", "property": "band gap", "method": {"name": "HSE06, without phonons or spin–orbit coupling, but for the values that name the coupling", "program": "dft"}, "notes": ["The change that spin–orbit coupling makes to the gap is from HSE06 made self-consistent with it."], "structure": {"cell": {"a": 13.129, "b": 3.543, "c": 6.21, "beta": 118.15}, "sites": [["Sc", "2a", 0, 0, 0], ["Ta", "2d", 0, 0.5, 0.5], ["S", "4i", 0.1239, 0, 0.7782], ["S", "4i", 0.3781, 0, 0.6947]], "relaxed_in": "r²SCAN+rVV10", "starting_structure": "a calculated one from the Alexandria database"}, "values": {"band_gap_eV": 0.65, "gap_type": "direct", "valence_top_at": "Γ", "conduction_bottom_at": "Γ", "least_direct_gap_eV": 0.65, "band_gap_with_spin_orbit_eV": 0.61, "least_direct_gap_with_spin_orbit_eV": 0.61}, "ground_state": {"method": "r²SCAN+rVV10", "program": "dft", "energy_above_hull_meV_per_atom": 20, "band_gap_eV": 0.24, "band_gap_with_spin_orbit_eV": 0.21, "magnetic_order": "none"}, "notes_on_the_results": {"notes": ["The coupling changes the ground state's gap by at most a third, and on average narrows its direct gaps by under a third of the least one, so the bands are taken not to be inverted by it."], "on_the_method": {"known_error": "In our tests on 27 semiconductors to which it gave under 1 eV, HSE06 missed the measured gap by 0.2 eV on average."}}, "run_times": {"this_property": ["HSE06 single point with band energies, 2 runs (6 atoms, 135 k-points): 18 s (bands at 8 k-points) and 20 s (bands at 5 k-points) on 16 vCPUs (AMD EPYC).", "HSE06 single point (6 atoms, 135 k-points): 37 s on 16 vCPUs (AMD EPYC).", "HSE06+SOC single point (6 atoms, 135 k-points): 2.1 min on 16 vCPUs (AMD EPYC).", "HSE06+SOC single point with band energies (6 atoms, 135 k-points, bands at 5 k-points): 2.4 min on 16 vCPUs (AMD EPYC).", "Together these used 91 vCPU-minutes."]}}